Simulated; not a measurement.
{"material": "amorphous SiO₂/largely crystalline HfO₂ with an oxide layer of 50% Lu and 50% Nb, at 3.6×10¹⁴ cations/cm²", "family": "thinner and thicker dipole layers between amorphous silica and largely crystalline hafnia", "design": {"dopant": "Lu", "codopant": "Nb", "share": 50, "cations": 4}, "added_cations_1e14_per_cm2": {"Lu": 1.81, "Nb": 1.81}, "method": "Learned potentials made this structure. NEP89 quenched the two films, and PET-MAD relaxed them, and then, with every mass set to 25 u, melted the middle of the stack at 5000 K, held it at 3200 K for 4.5 ps, cooled it to 1400 K in 9 ps and then to 100 K, and relaxed it. r²SCAN at 500 eV (PAW, Γ point, dipole correction) then relaxed it for up to 12 steps, towards 0.12 eV/Å. Atoms tagged 0 stayed where the potentials put them, and those tagged 2 moved as one body. The undoped stacks' and crystalline oxides' values were calculated beforehand in the DFT code, with the same PAW files. A threshold shift is the vacuum step of a blank, which is the same stack with a layer of HfO₂, less this stack's. The blank's layer has as many cations as this one. What HSE06 adds to the blank is taken from a blank with eight. No cell was tested for whether bonds still join the silica to the hafnia.", "check_against_measurements": "At this dose the method failed its check. With La, Al and Y, mean shifts from the blank were 0.165 V off, where predicting no shift gives 0.166, though the three came out in the measured order. From the stack with no layer, which wasn't the check's zero, they were 0.05 V off. The measured values were interpolated or scaled from other doses, and the other elements and quantities are unchecked at this one. No measured shift was compared for Lu. No measured shift was compared for Nb.", "limits": "There is no silicon channel, gate metal or fixed charge, and the layer was put at the interface by hand. The potentials have no explicit long-range electrostatics. PET-MAD's energies favour large dipoles more than r²SCAN's do, so it probably exaggerates differences between layers. The slab's free faces can set its gap. The melt's height is fixed by an assumed volume for each oxide, which the added thickness mostly repeats.", "note": "This is one small glass. Its step scatters from glass to glass by 0.6 to 1.2 V, depending on the layer, so only the mean of many is a prediction. A state's shares are as the DFT code divides it among the atoms, and another division would give other shares.", "zero_of_the_shifts": "The blank only adds HfO₂ to HfO₂, which should shift nothing, yet its vacuum step lies 0.21 ± 0.05 V from that of the stack with no layer, for an unknown cause. So the zero of these shifts is unsure by about that much, and those from the blank were mostly more negative than the measured ones. This layer's mean shift is negative from the blank and positive from the stack with no layer, so the calculation doesn't show which way it moves a threshold.", "threshold_shift_of_all_cells_V": {"mean": -0.045, "standard_error": 0.076, "cells": 127, "mean_from_the_stack_with_no_layer": 0.175}, "r2SCAN": {"vacuum_step_hafnia_less_silica_eV": -1.215, "slab_gap_eV": 2.865, "highest_filled_state_shares": {"O": 0.95, "Si": 0.0, "Hf": 0.05, "Nb": 0.0, "Lu": 0.0}, "lowest_empty_state_shares": {"O": 0.3, "Si": 0.02, "Hf": 0.01, "Nb": 0.66, "Lu": 0.0}, "threshold_shift_V": -0.159, "largest_force_left_eV_per_angstrom": 0.352, "dopants": {"Lu": {"effective_coordination_number": 3.74, "oxygen_bond_angstrom": 2.08, "share_of_its_oxygens_on_Si": 0.88, "share_of_its_oxygens_on_Hf": 0.25}, "Nb": {"effective_coordination_number": 4.66, "oxygen_bond_angstrom": 1.928, "share_of_its_oxygens_on_Si": 0.2, "share_of_its_oxygens_on_Hf": 0.9}}, "Si_O_Si_bridges": 41, "oxygens_on_one_Si": 14, "O_O_bonds": 0}, "structure_from_the_learned_potentials": {"cell_angstrom": [10.5, 10.5, 28.0], "elements": "O O O O Si O Si O O O O O Si O O Si Si Si O Si Si O O O Si O Si O O Si O O O Si O O O O O Si Si O O Si O O O O O Si Si O O O O O O Si Si O Si O O O Si Si O O Si O O Si O Hf Hf O O O O O O O O O O O O Hf O O Hf Hf O O O Hf Hf O O Hf O Hf Hf O Hf Hf Hf Hf O O Hf O Hf O O O O O O O O O O Hf O O O O Hf Hf Hf Hf O O O O Hf O Hf O O Hf O O O Nb O Lu Lu O O O O O Nb O", "tags": "010011110010000101000110111100010010000011101100100010111111000110101101212112222211122112221222111211121121112222121111211121222112122222212111111111111111", "positions_angstrom": [[7.958, 3.794, 7.612], [6.244, 8.471, 9.949], [5.118, 6.359, 5.312], [9.864, 5.05, 6.061], [3.199, 8.959, 9.568], [0.694, 3.06, 9.743], [7.046, 8.546, 13.031], [6.246, 1.755, 11.693], [9.252, 0.925, 7.763], [0.346, 1.408, 5.63], [3.502, 5.931, 14.395], [6.62, 9.999, 7.626], [1.799, 3.466, 8.574], [5.679, 4.941, 7.401], [5.818, 0.955, 5.453], [10.466, 6.321, 14.193], [1.825, 1.175, 6.308], [6.636, 6.983, 10.556], [1.164, 7.209, 6.519], [4.845, 2.131, 6.004], [5.746, 4.946, 5.768], [6.584, 3.228, 9.626], [6.416, 4.52, 15.029], [1.703, 10.051, 6.313], [2.551, 5.835, 13.068], [5.786, 5.71, 10.241], [9.899, 8.355, 12.081], [8.471, 9.086, 12.386], [5.318, 7.782, 7.641], [0.31, 5.913, 7.093], [3.46, 8.271, 5.967], [2.349, 7.317, 12.451], [8.858, 8.914, 8.792], [5.643, 9.071, 8.575], [0.641, 9.27, 12.587], [2.117, 8.838, 8.392], [7.311, 4.863, 5.303], [4.976, 3.59, 5.252], [1.847, 2.175, 7.596], [2.095, 8.552, 6.794], [9.324, 7.488, 9.354], [7.596, 0.803, 18.883], [7.615, 0.664, 9.78], [9.296, 1.217, 6.134], [0.46, 7.408, 15.223], [3.24, 3.816, 9.107], [4.357, 10.012, 8.893], [9.771, 6.56, 8.118], [8.144, 6.687, 10.076], [6.4, 3.652, 8.085], [5.002, 7.804, 6.041], [8.697, 2.614, 5.558], [10.334, 7.893, 10.579], [8.28, 0.032, 5.584], [10.177, 0.564, 10.144], [0.657, 2.164, 12.214], [3.065, 4.767, 12.048], [8.973, 0.07, 9.108], [7.315, 2.093, 10.557], [9.75, 6.969, 12.913], [6.719, 10.214, 5.988], [3.318, 1.574, 5.73], [5.481, 2.404, 7.514], [3.491, 1.817, 13.333], [10.359, 2.109, 10.78], [8.514, 4.124, 6.115], [3.582, 7.471, 9.922], [6.064, 8.851, 5.364], [3.153, 5.225, 15.792], [6.614, 7.227, 12.179], [1.253, 4.799, 7.825], [2.209, 8.932, 12.403], [6.3, 2.465, 20.925], [8.697, 9.529, 18.655], [7.765, 2.463, 22.317], [9.951, 9.462, 17.073], [10.159, 2.588, 17.005], [1.047, 5.965, 20.928], [1.047, 9.47, 20.924], [1.05, 2.468, 20.934], [9.023, 9.478, 20.727], [3.811, 7.719, 22.684], [2.126, 1.597, 17.916], [8.813, 2.635, 10.996], [4.944, 0.904, 18.988], [6.617, 4.211, 22.747], [3.774, 9.48, 20.728], [0.71, 0.671, 16.951], [9.258, 5.288, 14.728], [3.809, 4.217, 22.694], [5.187, 7.714, 21.218], [7.77, 5.962, 22.316], [7.677, 4.288, 18.604], [1.372, 7.718, 22.737], [9.025, 2.466, 20.735], [5.181, 0.716, 21.217], [6.11, 4.134, 17.286], [7.217, 6.148, 16.858], [2.1, 6.008, 16.77], [10.431, 0.718, 21.219], [1.218, 1.188, 15.097], [6.06, 7.85, 17.394], [3.578, 9.574, 15.504], [6.622, 7.713, 22.743], [3.417, 6.095, 18.665], [1.814, 2.515, 13.797], [7.77, 9.467, 22.313], [0.818, 4.233, 17.398], [4.451, 5.35, 16.797], [10.121, 0.749, 18.959], [2.519, 5.965, 22.313], [6.297, 9.465, 20.928], [2.518, 2.467, 22.322], [9.057, 4.217, 22.691], [10.174, 4.144, 19.108], [1.366, 0.715, 22.746], [7.265, 7.72, 14.494], [4.585, 8.038, 16.086], [4.98, 7.422, 18.944], [5.941, 9.655, 13.204], [9.056, 0.715, 22.692], [7.635, 7.717, 18.785], [2.37, 4.249, 18.673], [8.763, 6.037, 18.711], [6.614, 0.716, 22.743], [1.989, 9.463, 16.677], [3.808, 0.718, 22.69], [1.369, 4.219, 22.748], [10.434, 7.718, 21.215], [3.599, 2.569, 18.686], [0.799, 7.777, 17.276], [10.433, 4.215, 21.223], [4.837, 2.597, 17.09], [9.024, 5.968, 20.731], [9.062, 7.719, 22.684], [3.777, 5.963, 20.731], [2.518, 9.47, 22.312], [3.774, 2.47, 20.736], [5.182, 4.212, 21.222], [10.092, 7.767, 19.036], [6.298, 5.961, 20.932], [8.826, 2.457, 18.606], [2.317, 3.814, 15.635], [7.298, 2.389, 17.01], [2.153, 7.519, 18.729], [7.53, 5.913, 14.979], [1.102, 5.274, 13.654], [3.81, 5.428, 10.196], [4.722, 0.557, 12.25], [10.121, 5.884, 17.246], [2.844, 9.674, 11.048], [3.132, 9.558, 13.561], [6.943, 9.621, 17.26], [4.995, 4.255, 19.063], [6.077, 0.936, 17.478], [4.96, 0.305, 16.073]]}, "structure_after_r2SCAN": {"cell_angstrom": [10.5, 10.5, 28.0], "elements": "O O O O Si O Si O O O O O Si O O Si Si Si O Si Si O O O Si O Si O O Si O O O Si O O O O O Si Si O O Si O O O O O Si Si O O O O O O Si Si O Si O O O Si Si O O Si O O Si O Hf Hf O O O O O O O O O O O O Hf O O Hf Hf O O O Hf Hf O O Hf O Hf Hf O Hf Hf Hf Hf O O Hf O Hf O O O O O O O O O O Hf O O O O Hf Hf Hf Hf O O O O Hf O Hf O O Hf O O O Nb O Lu Lu O O O O O Nb O", "tags": "010011110010000101000110111100010010000011101100100010111111000110101101212112222211122112221222111211121121112222121111211121222112122222212111111111111111", "positions_angstrom": [[7.958, 3.794, 7.612], [6.234, 8.49, 10.001], [5.118, 6.359, 5.312], [9.864, 5.05, 6.061], [3.19, 8.981, 9.549], [0.634, 3.083, 9.655], [7.095, 8.861, 13.111], [6.31, 1.794, 11.689], [9.252, 0.925, 7.763], [0.346, 1.408, 5.63], [3.699, 6.262, 14.034], [6.62, 9.999, 7.626], [1.799, 3.466, 8.574], [5.679, 4.941, 7.401], [5.818, 0.955, 5.453], [10.592, 6.585, 14.19], [1.825, 1.175, 6.308], [6.676, 7.058, 10.717], [1.164, 7.209, 6.519], [4.845, 2.131, 6.004], [5.746, 4.946, 5.768], [6.564, 3.289, 9.636], [6.686, 4.808, 14.497], [1.703, 10.051, 6.313], [2.561, 6.073, 12.889], [5.797, 5.761, 10.652], [9.848, 8.556, 12.069], [8.44, 9.358, 12.291], [5.318, 7.782, 7.641], [0.31, 5.913, 7.093], [3.46, 8.271, 5.967], [2.264, 7.512, 12.242], [8.858, 8.914, 8.792], [5.643, 9.071, 8.575], [0.595, 9.467, 12.529], [2.117, 8.838, 8.392], [7.311, 4.863, 5.303], [4.976, 3.59, 5.252], [1.847, 2.175, 7.596], [2.095, 8.552, 6.794], [9.314, 7.488, 9.365], [8.024, 1.175, 18.566], [7.602, 0.706, 9.739], [9.296, 1.217, 6.134], [0.785, 7.758, 14.981], [3.242, 3.771, 9.133], [4.357, 10.012, 8.893], [9.771, 6.56, 8.118], [8.119, 6.702, 10.096], [6.4, 3.652, 8.085], [5.002, 7.804, 6.041], [8.697, 2.614, 5.558], [10.277, 7.928, 10.622], [8.28, 0.032, 5.584], [10.164, 0.572, 10.146], [0.711, 2.283, 12.099], [2.954, 4.892, 11.916], [8.967, 0.08, 9.106], [7.335, 2.136, 10.531], [9.609, 7.232, 13.027], [6.719, 10.214, 5.988], [3.318, 1.574, 5.73], [5.481, 2.404, 7.514], [3.612, 2.031, 12.962], [10.362, 2.14, 10.73], [8.514, 4.124, 6.115], [3.654, 7.52, 9.896], [6.064, 8.851, 5.364], [3.517, 5.539, 15.463], [6.844, 7.354, 12.392], [1.253, 4.799, 7.825], [2.155, 9.122, 12.32], [6.759, 2.84, 20.583], [9.116, 9.89, 18.311], [8.224, 2.837, 21.976], [10.385, 9.826, 16.763], [10.535, 2.958, 16.698], [1.506, 6.34, 20.586], [1.507, 9.844, 20.583], [1.509, 2.843, 20.593], [9.482, 9.853, 20.385], [4.27, 8.094, 22.342], [2.479, 2.188, 17.547], [8.824, 2.677, 10.939], [5.377, 1.282, 18.666], [7.076, 4.585, 22.405], [4.234, 9.854, 20.386], [1.114, 1.05, 16.678], [9.421, 5.546, 14.732], [4.269, 4.592, 22.353], [5.646, 8.088, 20.876], [8.229, 6.337, 21.975], [8.126, 4.684, 18.239], [1.832, 8.092, 22.395], [9.485, 2.841, 20.394], [5.64, 1.09, 20.875], [6.559, 4.503, 16.915], [7.465, 6.402, 16.286], [2.538, 6.36, 16.47], [10.89, 1.093, 20.878], [1.471, 1.557, 14.815], [6.579, 8.21, 16.835], [3.978, 9.856, 15.213], [7.082, 8.088, 22.401], [3.934, 6.517, 18.278], [2.014, 2.848, 13.5], [8.229, 9.841, 21.972], [1.319, 4.512, 17.139], [4.844, 5.594, 16.39], [10.559, 1.12, 18.639], [2.979, 6.34, 21.972], [6.756, 9.839, 20.586], [2.977, 2.841, 21.98], [9.516, 4.592, 22.349], [10.624, 4.485, 18.802], [1.825, 1.09, 22.404], [7.388, 8.243, 14.607], [4.79, 8.278, 15.89], [5.548, 7.741, 18.495], [5.834, 9.804, 13.131], [9.516, 1.089, 22.35], [8.132, 8.033, 18.244], [2.872, 4.666, 18.399], [9.247, 6.373, 18.369], [7.073, 1.09, 22.401], [2.428, 9.885, 16.432], [4.267, 1.093, 22.349], [1.828, 4.594, 22.407], [10.894, 8.093, 20.873], [4.065, 2.972, 18.347], [1.258, 8.148, 17.013], [10.893, 4.589, 20.881], [5.274, 2.93, 16.728], [9.483, 6.343, 20.389], [9.521, 8.094, 22.342], [4.236, 6.338, 20.389], [2.978, 9.844, 21.97], [4.234, 2.845, 20.394], [5.641, 4.586, 20.88], [10.556, 8.139, 18.728], [6.758, 6.336, 20.59], [9.239, 2.841, 18.268], [2.667, 4.144, 15.292], [7.728, 2.757, 16.676], [2.656, 7.925, 18.409], [7.704, 6.221, 14.315], [1.151, 5.527, 13.543], [3.868, 5.461, 10.11], [4.66, 0.633, 11.922], [10.634, 6.208, 16.968], [2.76, 9.789, 10.919], [3.153, 9.76, 13.38], [7.423, 10.024, 16.91], [5.484, 4.604, 18.702], [6.509, 1.302, 17.156], [5.359, 0.567, 15.814]]}, "run_times": ["melt and quench of 2 cells with the learned potential PET-MAD, 64 runs (156 atoms): 2,317 to 8,830 s each on 4 vCPUs (AMD EPYC, Intel Xeon).", "r²SCAN relaxation, 128 runs (156 atoms): 82 to 700 s each on 16 vCPUs (AMD EPYC, Intel Xeon).", "HSE06 single point, 4 runs (156 atoms): 394 to 645 s each on 16 vCPUs (AMD EPYC, Intel Xeon)."]}